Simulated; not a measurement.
{"formula": "Ca5Al", "space_group": "Pnma", "property": "Bader charges", "method": {"name": "r²SCAN, with Bader's analysis of the density", "program": "our DFT code", "known_error": "In our tests on over 100 crystals, our DFT code's and VASP's mean charges of an element differed by 0.01 e in the median, and by about 0.3 e at most, in perchlorates, where our DFT code's match a calculation with all the electrons."}, "notes": ["Sites are numbered by element in the order of the structure's list, and are given only where an element's atoms differ by 0.05 e or more.", "A Bader charge is not an oxidation state: in a salt it's usually smaller, and in an alloy it also counts how the atoms share the space.", "Our own script averages the atoms' charges, and gives any maximum of the density on a bond between two like atoms of a non-metal or metalloid to those atoms."], "caution": "Some of these results are doubtful; see the notes after them.", "values": {"mean_charges_e": null}, "structure": {"cell": {"a": 8.326, "b": 16.14, "c": 6.846}, "sites": [["Ca", "4c", 0.1087, 0.25, 0.1217], ["Ca", "8d", 0.037, 0.6353, 0.3442], ["Ca", "8d", 0.1824, 0.5596, 0.8565], ["Al", "4c", 0.2586, 0.25, 0.5506]], "relaxed_in": "r²SCAN", "starting_structure": "a calculated one from the Open Quantum Materials Database"}, "ground_state": {"method": "r²SCAN", "program": "our DFT code", "energy_above_hull_meV_per_atom": 39, "magnetic_order": "ferromagnetic", "kind_of_order_is_decided_in_this_method": false}, "notes_on_the_results": {"notes": ["A run for this analysis departs from the ground state's: a moment differs by 0.42 μB. So one of the two isn't converged, or they are in different states. For that reason its figures, which follow, don't count as the crystal's values.", "Bader charges, in e, as each element's mean: Ca +0.65 and Al −3.27.", "Where an element's atoms differ, their charges by site are: Ca1 +1.19, Ca2 +1.02 and Ca3 +0.02.", "The atoms' regions have mean volumes, in Å³, of: Ca 31.6 and Al 71.8.", "The remaining notes are on the crystal's structure and ground state.", "DFT often gives a metal weak moments that the real one lacks, so this one's may not be real."]}, "run_times": {"this_property": ["Our DFT code, r²SCAN single point with Bader charges, 2 runs (24 atoms, 108 k-points, spin-polarised): 4.0 to 6.5 min each on 16 vCPUs."]}}